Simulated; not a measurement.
{"material": "amorphous SiO₂/largely crystalline HfO₂ with an oxide layer of 50% Ca and 50% Dy", "family": "dipole layers between amorphous silica and largely crystalline hafnia", "design": {"dopant": "Ca", "codopant": "Dy", "share": 50}, "added_cations_1e14_per_cm2": {"Ca": 3.63, "Dy": 3.63}, "method": "Learned potentials made this structure. NEP89 quenched the two films, and PET-MAD relaxed them, and then, with every mass set to 25 u, melted the middle of the stack at 5000 K, held it at 3200 K for 4.5 ps, cooled it to 1400 K in 9 ps and then to 100 K, and relaxed it. r²SCAN in our DFT code at 500 eV (PAW, Γ point, dipole correction) then relaxed it for up to 12 steps, towards 0.12 eV/Å. Atoms tagged 0 stayed where the potentials put them, and those tagged 2 moved as one body. The undoped stacks' and crystalline oxides' values were calculated beforehand in our DFT code, with the same PAW files. A threshold shift is the vacuum step of a blank, which is the same stack with a layer of HfO₂, less this stack's. The learned potential is poor for open 4f shells, so it melted Y in place of Dy, and only the DFT relaxation tells the two apart. There Dy is trivalent, with its 4f electrons held in the core, so their levels are left out of the gap.", "check_against_measurements": "This method missed its check: for six elements, differences between mean shifts were 0.32 V off, where 0.25 was allowed and predicting no change gives 0.44. That supports a large change's direction, and not its size. The other quantities are unchecked. No measured shift was compared for Ca. Measured with Dy alone, in other stacks: about −0.25 V from a 1 nm cap, of which an unknown share reached the interface (Van Elshocht et al., Journal of Vacuum Science and Technology B 27, 209, 2009).", "limits": "There is no silicon channel, gate metal or fixed charge, and the layer was put at the interface by hand. The potentials have no explicit long-range electrostatics. PET-MAD's energies favour large dipoles more than r²SCAN's do, so it probably exaggerates differences between layers. The slab's free faces can set its gap. The melt's height is fixed by an assumed volume for each oxide, which the added thickness mostly repeats.", "note": "This is one small glass. Its step scatters from glass to glass by 0.6 to 1.2 V, depending on the layer, so only the mean of many is a prediction. A state's shares are as our DFT code divides it among the atoms, and another division would give other shares.", "caution": "Some of these results are doubtful; see the notes after them.", "zero_of_the_shifts": "The blank only adds HfO₂ to HfO₂, which should shift nothing, yet its vacuum step lies 0.26 ± 0.05 V from that of the stack with no layer, for an unknown cause. So the zero of these shifts is unsure by about that much, and those from the blank were mostly more negative than the measured ones.", "threshold_shift_of_all_cells_V": {"mean": -0.68, "standard_error": 0.082, "cells": 128, "mean_from_the_stack_with_no_layer": -0.415}, "r2SCAN": {"vacuum_step_hafnia_less_silica_eV": -0.76, "slab_gap_eV": 3.595, "highest_filled_state_shares": {"Si": 0.04, "O": 0.94, "Hf": 0.0, "Dy": 0.0, "Ca": 0.02}, "lowest_empty_state_shares": {"Si": 0.02, "O": 0.5, "Hf": 0.39, "Dy": 0.08, "Ca": 0.01}, "threshold_shift_V": 0.364, "largest_force_left_eV_per_angstrom": 0.047, "dopants": {"Ca": {"effective_coordination_number": 4.56, "oxygen_bond_angstrom": 2.311, "share_of_its_oxygens_on_Si": 0.67, "share_of_its_oxygens_on_Hf": 0.48}, "Dy": {"effective_coordination_number": 5.51, "oxygen_bond_angstrom": 2.279, "share_of_its_oxygens_on_Si": 0.7, "share_of_its_oxygens_on_Hf": 0.48}}, "Si_O_Si_bridges": 34, "oxygens_on_one_Si": 28, "O_O_bonds": 0}, "structure_from_the_learned_potentials": {"cell_angstrom": [10.5, 10.5, 30.0], "elements": "Si O O Si Si Si Si O O Si Si O Si O O O O O O Si O O Si O O O O Si O Si O Si O O O O O O Si O O O Si O Si O Si Si O Si O Si Si O O Si O O O O O O O Si O Si O O O O O O O O O O Hf O O O O O O Hf Hf O Hf Hf Hf Hf O Hf O O Hf Hf Hf O O O O O O Hf Hf O O O O O O O Hf O O Hf O O O O O Hf O Hf O O O O O O O Hf O Hf O Hf Hf O O O Hf O Hf Hf Dy O Dy Ca Dy Ca O O O O O O O O Ca Dy O Ca", "tags": "111001111100101010001101100110101000101010111000011100101001101101110101111211211211111112111211211121221121112122111221211122121221121121112211111111111111111111", "positions_angstrom": [[1.088, 8.718, 13.256], [2.999, 4.952, 10.61], [1.4, 9.694, 14.575], [3.596, 3.694, 6.645], [5.059, 10.08, 8.465], [7.996, 3.979, 14.645], [3.168, 6.847, 19.592], [10.472, 7.592, 13.677], [6.221, 0.098, 14.691], [1.125, 9.052, 16.153], [6.963, 6.134, 8.233], [6.933, 4.547, 8.523], [9.886, 0.028, 11.296], [4.485, 0.013, 5.255], [9.039, 2.686, 15.114], [4.47, 0.942, 7.769], [8.814, 6.211, 12.132], [0.477, 1.61, 7.912], [4.698, 9.013, 7.318], [1.615, 8.083, 7.104], [2.028, 9.955, 17.166], [10.243, 5.982, 9.325], [4.222, 6.594, 6.598], [2.203, 7.831, 12.467], [8.746, 5.337, 15.022], [10.227, 4.294, 7.254], [6.672, 10.283, 8.632], [3.811, 8.054, 12.388], [5.418, 1.179, 12.195], [5.058, 1.201, 6.252], [4.398, 1.824, 16.44], [3.952, 9.093, 5.854], [10.148, 0.056, 9.739], [4.401, 7.62, 5.318], [2.312, 8.982, 5.895], [0.42, 6.954, 7.032], [4.388, 7.098, 13.613], [8.428, 6.353, 7.53], [3.062, 3.756, 9.549], [5.656, 6.439, 7.341], [6.739, 7.041, 9.598], [4.059, 3.789, 8.193], [4.93, 2.407, 11.302], [3.566, 2.429, 10.39], [7.388, 3.346, 9.467], [4.502, 2.638, 5.801], [7.608, 0.792, 7.733], [0.862, 3.185, 7.729], [8.03, 2.126, 8.604], [6.043, 6.977, 11.047], [8.345, 1.356, 17.387], [7.885, 4.933, 11.855], [9.959, 5.845, 7.771], [2.048, 3.235, 6.629], [8.621, 9.531, 11.464], [10.395, 0.1, 8.166], [4.412, 7.209, 11.103], [1.39, 3.783, 9.156], [3.802, 5.15, 5.997], [4.6, 9.741, 9.921], [4.294, 9.487, 12.834], [8.996, 0.065, 7.304], [3.558, 4.296, 14.808], [9.383, 2.4, 16.71], [0.916, 9.347, 7.905], [1.999, 3.908, 14.63], [6.142, 2.714, 10.261], [6.614, 8.088, 12.096], [6.688, 1.162, 6.417], [6.331, 5.48, 11.65], [2.917, 7.122, 7.513], [8.393, 4.04, 10.573], [3.775, 10.305, 20.779], [4.949, 8.436, 16.085], [9.403, 2.263, 19.826], [6.802, 0.212, 24.745], [2.434, 1.652, 16.782], [6.533, 3.661, 15.205], [8.732, 5.988, 23.105], [2.279, 6.08, 18.513], [0.289, 1.589, 16.738], [9.996, 3.948, 22.364], [1.011, 4.592, 15.772], [8.555, 8.201, 13.021], [9.294, 7.248, 18.878], [10.453, 5.707, 19.799], [5.642, 8.216, 17.828], [6.174, 5.839, 19.989], [0.219, 2.335, 21.318], [5.33, 5.788, 23.614], [7.963, 5.605, 19.091], [5.676, 2.378, 21.752], [7.717, 8.411, 18.038], [3.643, 9.38, 23.573], [6.87, 10.034, 20.092], [10.412, 5.874, 21.806], [7.669, 7.566, 22.399], [4.238, 2.694, 20.325], [2.428, 3.436, 17.547], [3.066, 1.026, 18.605], [6.714, 4.79, 24.589], [1.897, 2.263, 14.715], [0.434, 7.489, 22.869], [5.562, 9.831, 23.554], [2.473, 9.711, 19.392], [9.187, 7.53, 20.976], [7.476, 2.655, 22.655], [6.322, 6.084, 21.966], [2.58, 7.797, 20.804], [6.492, 8.06, 20.485], [2.054, 2.451, 22.49], [1.087, 0.5, 20.435], [2.806, 0.523, 22.317], [6.128, 7.859, 23.725], [9.452, 3.73, 17.614], [10.5, 6.241, 15.424], [6.628, 1.621, 19.879], [6.448, 0.244, 21.938], [4.688, 4.075, 22.592], [0.439, 8.775, 19.39], [3.576, 6.52, 24.117], [2.968, 4.013, 21.413], [6.677, 3.999, 20.585], [5.594, 8.765, 14.291], [8.611, 9.246, 23.016], [9.955, 0.78, 22.46], [1.416, 3.589, 20.08], [8.967, 2.375, 24.694], [10.166, 6.313, 17.35], [1.903, 5.614, 22.082], [4.523, 1.266, 23.141], [0.931, 4.655, 18.297], [9.801, 1.474, 11.975], [8.244, 0.904, 23.575], [0.641, 9.828, 12.16], [10.259, 9.332, 21.677], [8.369, 4.031, 23.79], [1.531, 4.58, 13.223], [8.787, 10.065, 20.209], [5.666, 10.245, 18.437], [2.526, 7.647, 22.872], [1.521, 9.578, 22.621], [7.818, 3.341, 19.08], [4.987, 1.726, 18.569], [3.681, 5.21, 12.659], [5.489, 6.265, 18.09], [10.054, 0.24, 18.607], [8.033, 9.848, 15.966], [5.279, 2.012, 14.31], [0.489, 5.033, 10.984], [4.071, 5.692, 20.323], [7.927, 3.824, 13.036], [7.421, 8.0, 14.621], [4.754, 3.435, 12.544], [9.149, 9.938, 14.033], [6.104, 3.317, 18.003], [3.789, 8.163, 18.782], [1.513, 7.534, 15.862], [6.422, 10.155, 11.03], [10.46, 1.1, 13.943], [10.117, 9.29, 16.691], [4.818, 4.569, 16.654]]}, "structure_after_r2SCAN": {"cell_angstrom": [10.5, 10.5, 30.0], "elements": "Si O O Si Si Si Si O O Si Si O Si O O O O O O Si O O Si O O O O Si O Si O Si O O O O O O Si O O O Si O Si O Si Si O Si O Si Si O O Si O O O O O O O Si O Si O O O O O O O O O O Hf O O O O O O Hf Hf O Hf Hf Hf Hf O Hf O O Hf Hf Hf O O O O O O Hf Hf O O O O O O O Hf O O Hf O O O O O Hf O Hf O O O O O O O Hf O Hf O Hf Hf O O O Hf O Hf Hf Dy O Dy Ca Dy Ca O O O O O O O O Ca Dy O Ca", "tags": "111001111100101010001101100110101000101010111000011100101001101101110101111211211211111112111211211121221121112122111221211122121221121121112211111111111111111111", "positions_angstrom": [[1.079, 8.453, 13.303], [3.002, 4.892, 10.654], [1.392, 9.387, 14.655], [3.596, 3.694, 6.645], [5.059, 10.08, 8.465], [7.99, 3.681, 14.692], [3.233, 6.347, 19.652], [10.468, 7.335, 13.736], [6.218, -0.137, 14.698], [1.082, 8.674, 16.196], [6.963, 6.134, 8.233], [6.933, 4.547, 8.523], [9.926, -0.131, 11.315], [4.485, 0.013, 5.255], [9.032, 2.385, 15.156], [4.47, 0.942, 7.769], [8.839, 6.05, 12.181], [0.477, 1.61, 7.912], [4.698, 9.013, 7.318], [1.615, 8.083, 7.104], [1.94, 9.552, 17.265], [10.234, 5.971, 9.33], [4.222, 6.594, 6.598], [2.195, 7.579, 12.498], [8.737, 5.021, 15.147], [10.227, 4.294, 7.254], [6.672, 10.283, 8.632], [3.797, 7.882, 12.417], [5.348, 1.021, 12.139], [5.058, 1.201, 6.252], [4.418, 1.464, 16.483], [3.952, 9.093, 5.854], [10.159, 0.017, 9.754], [4.401, 7.62, 5.318], [2.312, 8.982, 5.895], [0.42, 6.954, 7.032], [4.41, 6.895, 13.604], [8.428, 6.353, 7.53], [3.062, 3.726, 9.555], [5.656, 6.439, 7.341], [6.75, 6.999, 9.624], [4.059, 3.789, 8.193], [4.923, 2.302, 11.284], [3.553, 2.388, 10.382], [7.361, 3.326, 9.464], [4.502, 2.638, 5.801], [7.608, 0.792, 7.733], [0.862, 3.185, 7.729], [8.03, 2.126, 8.604], [6.052, 6.877, 11.07], [8.382, 0.987, 17.454], [7.88, 4.795, 11.905], [9.959, 5.845, 7.771], [2.048, 3.235, 6.629], [8.648, 9.391, 11.482], [10.395, 0.1, 8.166], [4.431, 7.132, 11.099], [1.39, 3.783, 9.156], [3.802, 5.15, 5.997], [4.6, 9.728, 9.915], [4.221, 9.308, 12.942], [8.996, 0.065, 7.304], [3.61, 3.999, 14.864], [9.421, 2.007, 16.729], [0.916, 9.347, 7.905], [2.055, 3.592, 14.683], [6.125, 2.654, 10.246], [6.622, 7.973, 12.136], [6.688, 1.162, 6.417], [6.344, 5.376, 11.66], [2.917, 7.122, 7.513], [8.38, 3.95, 10.591], [3.827, 9.79, 20.837], [5.054, 8.094, 16.14], [9.469, 1.746, 19.898], [6.873, -0.321, 24.821], [2.47, 1.205, 16.824], [6.53, 3.308, 15.23], [8.802, 5.455, 23.181], [2.358, 5.594, 18.553], [0.292, 1.14, 16.642], [10.067, 3.415, 22.439], [1.047, 4.236, 15.826], [8.581, 8.037, 13.044], [9.333, 6.782, 18.969], [10.516, 5.236, 19.881], [5.705, 7.731, 17.874], [6.234, 5.322, 20.054], [0.288, 1.813, 21.387], [5.4, 5.255, 23.69], [8.031, 5.1, 19.169], [5.75, 1.862, 21.824], [7.761, 7.933, 18.12], [3.713, 8.847, 23.649], [6.942, 9.512, 20.159], [10.482, 5.343, 21.891], [7.739, 7.033, 22.474], [4.302, 2.17, 20.395], [2.384, 2.941, 17.63], [3.16, 0.516, 18.622], [6.785, 4.257, 24.664], [2.003, 1.946, 14.748], [0.505, 6.956, 22.944], [5.633, 9.298, 23.63], [2.523, 9.223, 19.439], [9.254, 7.015, 21.068], [7.546, 2.122, 22.731], [6.388, 5.557, 22.036], [2.642, 7.27, 20.877], [6.569, 7.536, 20.554], [2.124, 1.918, 22.565], [1.153, 0.017, 20.473], [2.877, -0.01, 22.393], [6.198, 7.326, 23.801], [9.546, 3.283, 17.703], [10.523, 5.881, 15.495], [6.691, 1.105, 19.951], [6.518, -0.289, 22.013], [4.758, 3.542, 22.667], [0.499, 8.281, 19.454], [3.646, 5.987, 24.192], [3.029, 3.479, 21.498], [6.75, 3.483, 20.663], [5.606, 8.528, 14.329], [8.681, 8.713, 23.092], [10.025, 0.247, 22.536], [1.467, 3.105, 20.174], [9.037, 1.842, 24.77], [10.236, 5.896, 17.431], [1.973, 5.081, 22.158], [4.593, 0.733, 23.217], [0.956, 4.213, 18.379], [9.878, 1.278, 12.067], [8.315, 0.371, 23.651], [0.631, 9.575, 12.21], [10.326, 8.803, 21.761], [8.439, 3.498, 23.866], [1.572, 4.306, 13.296], [8.861, 9.543, 20.249], [5.748, 9.752, 18.498], [2.596, 7.114, 22.948], [1.591, 9.045, 22.697], [7.883, 2.834, 19.143], [5.055, 1.227, 18.632], [3.668, 5.014, 12.728], [5.563, 5.784, 18.143], [10.122, -0.227, 18.659], [8.009, 9.537, 16.035], [5.207, 1.757, 14.301], [0.494, 5.041, 10.998], [4.132, 5.178, 20.373], [7.917, 3.669, 13.072], [7.435, 7.758, 14.621], [4.817, 3.297, 12.561], [9.164, 9.71, 14.116], [6.156, 2.841, 18.09], [3.855, 7.673, 18.851], [1.536, 7.177, 15.895], [6.443, 10.029, 11.029], [10.522, 0.836, 14.021], [10.071, 8.841, 16.736], [4.834, 4.104, 16.771]]}, "notes_on_the_results": {"known_limit": "Where our DFT code holds a lanthanide's 4f shell in the core, it uses pslibrary's PAW files with an added f projector. That projector was set by agreement with VASP, so a repeat in VASP isn't wholly independent. "}, "run_times": ["melt and quench of 2 cells with the learned potential PET-MAD, 64 runs (162 atoms): 2,986 to 5,353 s each on 4 vCPUs (AMD EPYC, Intel Xeon).", "r²SCAN relaxation in our DFT code, 128 runs (162 atoms): 137 to 1,012 s each on 16 vCPUs (AMD EPYC, Intel Xeon).", "HSE06 single point in our DFT code, 4 runs (162 atoms): 480 to 729 s each on 16 vCPUs (AMD EPYC)."]}